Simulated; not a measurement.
{"formula": "PtCu15Zn4", "space_group": "P4/mmm", "property": "optical response and colour of a metal", "method": {"name": "r²SCAN", "program": "dft", "known_error": "In our tests on 21 metals, its reflectance near 633 nm missed the measured one by 4 percentage points in the median, but by 19 to 28 in copper, TiN and AuAl₂, and in an earlier test by 38 in VN."}, "notes": ["The spectrum is that of independent particles, without local fields or spin–orbit coupling. The free electrons' damping isn't calculated, but taken as 0.1 eV. The transitions between bands are smeared by 0.1 eV, and their lifetimes, which would smooth peaks and dips, are left out.", "A reflectance is a flat surface's at normal incidence, and the colour is that of its mirror reflection in daylight. They and ε are means over polarisations. The film is free-standing and has that mean ε, and the sunlight is AM1.5G. The sphere is far smaller than the wavelength, and a value for a range is a mean over photon energy.", "r²SCAN puts the filled d bands of Cu too high, so any transitions from them begin too low, in a true metal by some tenths of an eV.", "The lowest plasmon is taken as the first energy at which ε₁ rises through zero with an ε₂ under 2, or under 5 if that zero is sharp. The strongest peak of energy loss can lie far higher. Over 8 eV ε₁ often grazes zero, so the plasmon can be many eV wide, and another zero could have counted. Its energy hasn't been tested against measurement."], "structure": {"cell": {"a": 3.649, "c": 18.078}, "sites": [["Pt", "1a", 0, 0, 0], ["Cu", "1c", 0.5, 0.5, 0], ["Cu", "2e", 0, 0.5, 0.5], ["Cu", "2h", 0.5, 0.5, 0.2032], ["Cu", "2h", 0.5, 0.5, 0.4013], ["Cu", "4i", 0, 0.5, 0.1032], ["Cu", "4i", 0, 0.5, 0.3015], ["Zn", "2g", 0, 0, 0.2011], ["Zn", "2g", 0, 0, 0.4004]], "relaxed_in": "r²SCAN", "starting_structure": "a calculated one from the Alexandria database"}, "values": {"unscreened_plasma_energy_of_free_electrons_eV": 7.02, "least_unscreened_plasma_energy_over_polarisations_eV": 6.46, "polarisation_of_plasmon_and_onset": "across c", "lowest_plasmon_eV": 10.3, "interband_onset_eV": null, "reflectance_percent": {"450 nm": 58, "550 nm": 70, "633 nm": 79, "650 nm": 81}, "permittivity_at_633_nm": {"ε1": -14, "ε2": 7.7}, "interband_ε2": {"0.5 eV": 108, "0.75 eV": 36, "1 eV": 16, "1.25 eV": 10, "1.5 eV": 7.9, "2 eV": 7.2, "3 eV": 6.8, "5 eV": 6.3}, "plasmonic_quality_−ε1/ε2_at_633_nm": 1.8, "colour_CIELAB": {"L*": 87, "a*": 1, "b*": 11, "C*": 11}, "sunlight_absorbed_by_an_opaque_piece_percent": 20, "daylight_through_a_10_nm_film_percent": 39, "width_of_hyperbolic_range_eV": 0.0, "absorption_of_a_small_sphere_in_water_um2_per_um3": {"400 to 700 nm": 26, "700 to 1350 nm": 1.5}, "mean_interband_ε2_from_800_to_2500_nm": 27}, "ground_state": {"method": "r²SCAN", "program": "dft", "energy_above_hull_meV_per_atom": 22, "magnetic_order": "none"}, "notes_on_the_results": {"notes": ["The free electrons' plasma energy is 7.02 eV (7.3 across c and 6.5 along c). The plasmon is given for light polarised across c, where the crystal conducts best. With the transitions between bands, the lowest plasmon lies at 10.30 eV, where that polarisation's ε₁ rises through zero and ε₂, with the free electrons' part, is 1.9.", "For light polarised across c, the ε₂ of the transitions between bands is already over 1 at 0.3 eV, the lowest energy that is looked at, so no onset is given. A clear window, in which it stays under 1 just above the plasmon, is looked for only where the plasmon lies under 5 eV.", "The absorption of a small sphere of it in water has no strong, clear peak between 0.5 and 5 eV, but rises to 80 μm² per μm³ by 5 eV. The sphere's plasmon needs ε₁ near −3.5 and a small ε₂."]}, "run_times": {"this_property": ["r²SCAN single point with independent-particle optics (20 atoms, 288 k-points, 265 bands, k·p interpolation between the k-points): 6.5 min on 4 vCPUs (Intel Xeon)."]}}